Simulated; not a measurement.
{"formula": "GdO(NO3)", "space_group": "Aem2", "property": "Mössbauer parameters", "of": {"nucleus": "155Gd"}, "method": {"name": "r²SCAN+rVV10", "program": "dft", "known_error": "In our tests its isomer shifts missed 17 measured ones by 0.02 mm/s on average, of a range of 0.7."}, "notes": ["The parameters are for atoms at rest. Velocities are for the γ ray of 86.5 keV. The coupling is eQVzz, for the ground level's tabulated quadrupole moment Q of +1270 mb (Stone, IAEA, INDC(NDS)-0833, 2021).", "The isomer shift is against a source in SmPd₃, from the density at the nucleus by a straight line that is fitted to the measured shifts of 17 sites. Thirteen of those sites are in closely related silicides, and none is in an oxide. In our tests on three metals, Vzz was 0.4 to 1.6 times the measured one.", "Spin–orbit coupling is left out, which can move the gradients at and beside Gd. In our tests it moved some heavy elements' by next to nothing, and Bi's in Bi₂Se₃ by over half.", "The gradients are those of the magnetic state, whose order, uneven filling of the orbitals or slight distortion can give a site a gradient or an asymmetry that the structure's symmetry forbids.", "The remaining notes are on the crystal's structure and ground state.", "The gap in r²SCAN+rVV10 is typically 20 to 30% too narrow, by our tests.", "r²SCAN+rVV10 can choose the wrong magnetic order, or give one to a crystal that really has none."], "caution": "The crystal's structure or ground state is in some doubt; see the notes after the results.", "values": {"sites": {"Gd": {"isomer_shift_mm_per_s": 0.55, "quadrupole_coupling_mm_per_s": 4.43, "Vzz_1e21_V_per_m2": 10.1, "asymmetry": 0.16, "Vzz_axis": "at 48° to its shortest bond (to O)"}}}, "structure": {"cell": {"a": 9.474, "b": 5.526, "c": 5.626}, "sites": [["Gd", "4c", 0.1225, 0.25, 0], ["N", "4c", 0.3508, 0.25, 0.3798], ["O", "4a", 0, 0, 0.2404], ["O", "4c", 0.4552, 0.25, 0.4978], ["O", "8d", 0.2895, 0.0548, 0.309]], "relaxed_in": "r²SCAN+rVV10", "starting_structure": "a calculated one, made by putting other elements into a structure from the Materials Project or the Crystallography Open Database and relaxing it with the learned potential PET-OMat"}, "ground_state": {"method": "r²SCAN+rVV10", "program": "dft", "energy_above_hull_meV_per_atom": 0, "magnetic_order": "antiferromagnetic"}, "notes_on_the_results": {"notes": ["No hyperfine field is given, since in our tests at Eu and Gd its contact part was 3 to 8 times the whole measured field.", "The remaining notes are on the crystal's structure and ground state.", "The crystal's relaxation moved far from the starting structure."]}, "run_times": {"this_property": ["r²SCAN+rVV10 single point with electric field gradients (12 atoms, 256 k-points, spin-polarised): 62 s on 16 vCPUs (Intel Xeon)."]}}